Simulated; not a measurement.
{"formula": "Na8SnSi6O18", "space_group": "R-3m", "property": "effective masses", "method": {"name": "r²SCAN without spin–orbit coupling or phonons, as the bare bands' conductivity masses, averaged over each edge's carriers at 300 K", "program": "The DFT code and BoltzTraP2 26.3.1", "known_error": "We have no test on bands as narrow as its holes', whose masses depend strongly on the functional, and whose real carriers often hop as small polarons, while in our tests the electrons' masses of 12 semiconductors were 8% off HSE06's."}, "notes": ["A carrier's mass is the harmonic mean over directions.", "The distance to the next band is the least at one k-point, among the states within 0.1 eV of the edge.", "Coordinates of k are in the reciprocal axes of the conventional cell.", "The remaining notes are on the crystal's structure and ground state.", "The gap in r²SCAN is typically 20 to 30% too narrow, by our tests."], "values": {"electron_mass_mₑ": 0.51, "electron_masses_by_direction_mₑ": {"in the ab plane": 0.49, "along c": 0.54}, "electron_density_of_states_mass_mₑ": 0.5, "effective_density_of_conduction_states_at_300_K_per_cm3": 8.8e+18, "conduction_bottom_at": "Γ", "distance_to_the_next_conduction_band_eV": 1.43, "hole_mass_mₑ": 10, "hole_masses_by_direction_mₑ": {"in the ab plane": 8.6, "along c": 18}, "hole_density_of_states_mass_mₑ": 17, "effective_density_of_valence_states_at_300_K_per_cm3": 1.7e+21, "valence_top_at": "zone-boundary point k = (0, 0, 1.5)", "distance_to_the_next_valence_band_eV": 0.0}, "structure": {"cell": {"a": 10.195, "c": 13.205}, "sites": [["Na", "6c", 0, 0, 0.2433], ["Na", "9d", 0.5, 0, 0.5], ["Na", "9e", 0.5, 0, 0], ["Sn", "3a", 0, 0, 0], ["Si", "18h", 0.1522, 0.8478, 0.5692], ["O", "18g", 0.2578, 0, 0.5], ["O", "18h", 0.0894, 0.9106, 0.099], ["O", "18h", 0.1125, 0.8875, 0.6761]], "relaxed_in": "r²SCAN", "starting_structure": "a calculated one from the Materials Project"}, "ground_state": {"method": "r²SCAN", "program": "dft", "energy_above_hull_meV_per_atom": 0, "magnetic_order": "none"}, "notes_on_the_results": {"notes": ["Two bands meet at the valence top, to within 5 meV."]}, "run_times": {"this_property": ["r²SCAN single point with band energies, 5 runs (33 atoms, 3×3×3 k-mesh): from 6 s (bands at 23 k-points) to 33 s (bands at 320 k-points) on 16 vCPUs (AMD EPYC), summing to 2.0 min.", "r²SCAN single point with band energies (33 atoms, 3×3×3 k-mesh, bands at 1 k-point): 5 s on 4 vCPUs (AMD EPYC).", "BoltzTraP2, band interpolation and Boltzmann transport (33 atoms, 8 bands, 250 irreducible k-points): 5 s on 4 vCPUs (AMD EPYC).", "Together these used 33 vCPU-minutes."]}}